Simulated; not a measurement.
{"formula": "SmPaSe4", "space_group": "C2/m", "property": "orbital make-up of the electronic states", "method": {"name": "r²SCAN+rVV10, with Löwdin's projections of the states", "program": "our DFT code", "known_error": "In our tests on 61 crystals, our DFT code and VASP agreed within 0.05 eV on a centre and 1 point on a share nine times in ten, but another choice of orbitals often changes a share by 10 to 60% of itself, and typically moves a centre by 0.1 eV, or by 0.3 for an early metal's d and 0.7 for a metal's p."}, "notes": ["Our DFT code projects the states on free atoms' orbitals, made orthogonal by Löwdin's method, and our own script averages over energy, so counts and shares are approximate.", "A shell's centre is the mean energy of the middle 80% of its filled states, over all its element's atoms, and its marks are the means around their 10% and 90% points. Its count includes its share of the bonds, so a formally empty shell has one too.", "In reality the 5f states of Pa are much changed by spin–orbit coupling and by correlation, which are left out, so their figures are only a rough guide.", "The shares of the highest filled and the lowest empty state are means over any states that are degenerate with them. Those within 0.3 eV can differ, since a flatter band nearby can outweigh that state.", "The rest of the states lies in shells that aren't named, such as most elements' outer s, or in no orbital, as between the atoms. Most metals' empty p shells aren't projected on, so their neighbours' counts and shares take in part of that weight.", "The d shells of Sm and Pa are wide enough to take in part of the neighbours' states, so their weight in the filled states can be too high.", "These states are calculated without spin–orbit coupling, which would split Se 4p.", "The remaining notes are on the crystal's structure and ground state.", "Few compounds of Pa have been made, so a missing competing phase is likelier than usual.", "Sm is calculated as trivalent, with its 4f electrons held in the core, so their moment and levels are left out. Its PAW file is pslibrary's, regenerated with an added f projector that was set by agreement with VASP.", "Sm's empty 4f level may really lie below the conduction band, and narrow the gap.", "The gap in r²SCAN+rVV10 is typically 20 to 30% too narrow, by our tests.", "With spin–orbit coupling a gap in r²SCAN+rVV10 is usually too narrow, so it needn't be nearer the real one than the gap without.", "The ground state's values with spin–orbit coupling are our DFT code's without it, plus the changes that VASP finds in r²SCAN, since our DFT code can't add it with our PAW files that hold 4f electrons in the core."], "caution": "The crystal's structure or ground state is in some doubt; see the notes after the results.", "values": {"filled_shells": {"Sm 5d": {"electrons_per_atom": 1.8, "centre_eV": null, "lower_mark_eV": null, "upper_mark_eV": -1.2}, "Pa 6d": {"electrons_per_atom": 2.7, "centre_eV": null, "lower_mark_eV": null, "upper_mark_eV": -1.6}, "Pa 5f": {"electrons_per_atom": 1.6, "centre_eV": -1.31, "lower_mark_eV": -2.8, "upper_mark_eV": -0.7}, "Se 4p": {"electrons_per_atom": 4.4, "centre_eV": -1.93, "lower_mark_eV": -3.2, "upper_mark_eV": -0.9}}, "shares_within_0.3_eV_of_the_valence_band_top_percent": {"Se 4p": 91, "Pa 5f": 4, "Pa 6d": 2, "Sm 5d": 1, "the rest": 2}, "shares_within_0.3_eV_of_the_conduction_band_bottom_percent": {"Pa 5f": 93, "Sm 5d": 3, "Se 4p": 2, "Pa 6d": 2, "the rest": 1}, "shares_of_the_highest_filled_state_percent": {"Se 4p": 97, "Pa 6d": 2, "the rest": 2}, "shares_of_the_lowest_empty_state_percent": {"Pa 5f": 90, "Sm 5d": 8, "Se 4p": 2, "the rest": 1}}, "structure": {"cell": {"a": 14.273, "b": 4.198, "c": 7.188, "beta": 120.72}, "sites": [["Sm", "2a", 0, 0, 0], ["Pa", "2d", 0, 0.5, 0.5], ["Se", "4i", 0.1239, 0, 0.7766], ["Se", "4i", 0.3772, 0, 0.6922]], "relaxed_in": "r²SCAN+rVV10", "starting_structure": "a calculated one from the Alexandria database"}, "ground_state": {"method": "r²SCAN+rVV10", "program": "our DFT code", "energy_above_hull_meV_per_atom": 47, "magnetic_order_without_4f_moments": "none"}, "notes_on_the_results": {"notes": ["Part of Sm 5d lies far down, among the s bands, which pull its lower mark down to −10.1 eV, and can pull its centre too, which comes out at −2.75 eV, so neither is given as a value.", "Part of Pa 6d lies far down, among the s bands, which pull its lower mark down to −12.1 eV, and can pull its centre too, which comes out at −3.85 eV, so neither is given as a value.", "Energies are from the valence-band top, and states are counted down to −12 eV, or −17 for Sm 5d, Pa 6d and Se 4p. A shell may have gaps between its marks, so its centre is a mean and needn't be a level. Weight in a distant band can pull a mark far out, and the centre too.", "The remaining notes are on the crystal's structure and ground state.", "The ground state's band edges weren't searched for again with spin–orbit coupling, so its gap with that may be too wide."]}, "run_times": {"this_property": ["Our DFT code, r²SCAN+rVV10 single point with density of states (6 atoms, 196 k-points, 1,764-point k-mesh for the density of states): 68 s on 16 vCPUs (Intel Xeon)."]}}